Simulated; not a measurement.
{"formula": "Nb3AuZn", "space_group": "P2_13", "property": "relaxed structure and formation energy", "method": {"name": "r²SCAN", "program": "our DFT code", "known_error": "On alloys and other crystals with few anions or none in our tests, it missed measured formation enthalpies by 0.05 eV per atom and volumes by 1.5% on average. Its competing phases and elements may have used any of our builds. Put on one zero, their energies agreed within 0.13 meV per atom in nine of ten, but about one magnetic run in fifty ended in another state."}, "notes": ["A learned potential took the relaxation's first steps, and DFT finished it. No distortion of lower symmetry was looked for, except any that an order of spins or orbitals brings, so the crystal may be unstable against one.", "The values with spin–orbit coupling rest on a further run, with no atom moved. All the others leave it out. In our tests on six compounds, our DFT code and VASP differed by 0.01 eV per atom on average in the coupling's effect on the formation energy.", "The hull is built from a list of measured and predicted phases of these elements, in the same method. Most of those were relaxed by a learned potential and then loosely by DFT, which in a few left the potential's cell as it was.", "In our tests the cohesive energies of 22 transition metals missed by 0.4 eV per atom on average, and a compound carries its elements' errors in proportion.", "The states at the Fermi level are averaged over about 0.1 eV.", "The formation energy is relative to bcc Nb, fcc Au and hcp Zn.", "Our list of phases has no other structure of this formula, so none was compared.", "The relaxed crystal is itself among the listed phases, one from the Materials Project."], "values": {"formation_energy_eV_per_atom": -0.127, "energy_above_hull_meV_per_atom": 50, "cohesive_energy_eV_per_atom": 4.97, "band_gap_eV": 0.0, "states_at_fermi_level_per_eV_per_atom": 0.73, "unenhanced_sommerfeld_coefficient_mJ_per_K2_per_mol_of_atoms": 1.72, "density_g_per_cm3": 10.63, "volume_Å3_per_atom": 16.9, "magnetic_order": "none", "formation_energy_with_spin_orbit_eV_per_atom": -0.152, "band_gap_with_spin_orbit_eV": 0.0, "states_at_fermi_level_with_spin_orbit_per_eV_per_atom": 0.71, "dimensions_of_bonding": 3, "is_polar": false, "nearest_neighbours_Å": {"Au–Zn": 2.61, "Nb–Zn": 2.8}, "neighbours": {"Nb": "3 Zn (1 at 2.80, 1 at 2.91 and 1 at 3.00 Å), 3 Au (1 at 2.87, 1 at 2.92 and 1 at 2.93 Å) and 6 Nb (2 at 2.91, 2 at 2.93 and 2 at 2.94 Å)", "Au": "3 Zn at 2.61 Å and 9 Nb (3 at 2.87, 3 at 2.92 and 3 at 2.93 Å) [icosahedron]", "Zn": "3 Au at 2.61 Å and 9 Nb (3 at 2.80, 3 at 2.91 and 3 at 3.00 Å) [icosahedron]"}, "lowest_mixture_of_other_formulas": [{"formula": "Nb3Au2", "space_group": "I4/mmm", "share_of_atoms": 0.387, "formation_energy_eV_per_atom": -0.193, "structure_is_from": "the Materials Project"}, {"formula": "Nb6Zn7", "space_group": "R-3m", "share_of_atoms": 0.371, "formation_energy_eV_per_atom": -0.204, "structure_is_from": "the Materials Project"}, {"formula": "Nb13Au3", "space_group": "Pmmm", "share_of_atoms": 0.242, "formation_energy_eV_per_atom": -0.11, "structure_is_by_analogy": true}], "energy_above_that_mixture_meV_per_atom": 50}, "structure": {"cell": {"a": 6.966}, "sites": [["Nb", "12b", 0.0429, 0.1298, 0.7983], ["Au", "4a", 0.5644, 0.5644, 0.5644], ["Zn", "4a", 0.1864, 0.1864, 0.1864]], "relaxed_in": "r²SCAN", "before_relaxation": {"source": "a calculated one from the Materials Project", "space_group": "P2_13", "cell": {"a": 7.024}, "sites": [["Nb", "12b", 0.043, 0.1271, 0.7986], ["Au", "4a", 0.5645, 0.5645, 0.5645], ["Zn", "4a", 0.1879, 0.1879, 0.1879]]}}, "notes_on_the_results": {"notes": ["No lower state came from starting with parallel or opposed spins."]}, "run_times": {"relaxation_and_ground_state": ["Our DFT code, r²SCAN single point, 10 runs (20 atoms): from 12 s (32 k-points, spin-polarised) to 3.3 min (5×5×5 k-mesh, spin-polarised, light settings) on 4 vCPUs, summing to 12 min.", "Our DFT code, r²SCAN single point (20 atoms, 5×5×5 k-mesh, spin-polarised, light settings): 41 s on 16 vCPUs (Intel Xeon).", "Our DFT code, r²SCAN relaxation (20 atoms, 108 k-points, 5 steps): 27 s on 4 vCPUs (Intel Xeon 6975P-C).", "Our DFT code, r²SCAN single point with band energies (20 atoms, 128 k-points, bands at 58 k-points): 85 s on 4 vCPUs (Intel Xeon 6975P-C).", "Our DFT code, r²SCAN single point with density of states (20 atoms, 54 k-points, 432-point k-mesh for the density of states): 30 s on 4 vCPUs (Intel Xeon Platinum 8488C).", "Our DFT code, r²SCAN+SOC single point with density of states (20 atoms, 54 k-points, 432-point k-mesh for the density of states): 43 s on 16 vCPUs (AMD EPYC).", "Together these used 80 vCPU-minutes."]}}